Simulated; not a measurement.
{"formula": "C10H16CuIN4S2", "space_group": "C2/c", "property": "relaxed structure and formation energy", "method": {"name": "r²SCAN+rVV10", "program": "dft", "known_error": "On molecular and organic crystals with hydrogen in our tests, none with a Hubbard U, it put 14 formation energies 0.1 eV per atom below their measured enthalpies, and made volumes 5% too small, on average. Its competing phases and elements may have used any of our builds. Put on one zero, their energies agreed within 0.13 meV per atom in nine of ten, but about one magnetic run in fifty ended in another state."}, "notes": ["The values with spin–orbit coupling rest on a further run, with no atom moved. All the others leave it out.", "The hull is built from a list of measured and predicted phases of these elements, in the same method. Most of those were relaxed by a learned potential and then loosely by DFT, which in a few left the potential's cell as it was.", "In our tests the cohesive energies of 22 transition metals missed by 0.4 eV per atom on average, and a compound carries its elements' errors in proportion.", "The formation energy leaves out zero-point energy, which matters with so much hydrogen.", "The cohesive energy is relative to free atoms, and not to free molecules.", "An organic compound can lie far above the hull and still keep, since its bonds change only over high barriers.", "The groups are judged by their atoms' distances, and leave out bonds to metals.", "A label such as N1 counts that element's sites, in the structure's order.", "Our list of phases has no other structure of this formula, so none was compared.", "r²SCAN binds monovalent Cu in halides too weakly against divalent Cu and the metal, by 0.3 to 0.5 eV for each Cu atom in our tests against measurement. So it makes the real CuCl, CuBr and CuI unstable, and halides with less Cu too stable.", "r²SCAN+rVV10 puts Cu's and Ag's filled d levels too high, so such a compound's gap is typically 0.6 to 1.1 eV too narrow, and can close."], "structure": {"cell": {"a": 14.984, "b": 10.61, "c": 10.969, "beta": 120.12}, "sites": [["N", "8f", 0.1164, 0.221, 0.3983], ["N", "8f", 0.1657, 0.2292, 0.2432], ["H", "8f", 0.0231, 0.1043, 0.4409], ["H", "8f", 0.0604, 0.2501, 0.535], ["H", "8f", 0.0995, 0.4205, 0.4166], ["H", "8f", 0.1503, 0.124, 0.5828], ["H", "8f", 0.1637, 0.4306, 0.2206], ["H", "8f", 0.1609, 0.1052, 0.0927], ["H", "8f", 0.1782, 0.2664, 0.0667], ["H", "8f", 0.2172, 0.322, 0.8], ["Cu", "4e", 0, 0.9105, 0.25], ["C", "8f", 0.0858, 0.1721, 0.4952], ["C", "8f", 0.1202, 0.3463, 0.3686], ["C", "8f", 0.1449, 0.1483, 0.3216], ["C", "8f", 0.1507, 0.3516, 0.2715], ["C", "8f", 0.1993, 0.1923, 0.1452], ["S", "8f", 0.1553, 0.0122, 0.8257], ["I", "4e", 0, 0.6697, 0.25]], "relaxed_in": "r²SCAN+rVV10", "before_relaxation": {"source": "a measured one from the Crystallography Open Database", "space_group": "C2/c", "cell": {"a": 15.062, "b": 10.726, "c": 11.085, "beta": 117.73}, "sites": [["N", "8f", 0.1181, 0.2288, 0.3902], ["N", "8f", 0.1642, 0.2323, 0.2326], ["H", "8f", 0.0351, 0.1267, 0.4502], ["H", "8f", 0.0718, 0.2525, 0.5304], ["H", "8f", 0.1067, 0.4213, 0.3961], ["H", "8f", 0.1468, 0.1409, 0.5631], ["H", "8f", 0.1585, 0.4252, 0.2172], ["H", "8f", 0.167, 0.1128, 0.0964], ["H", "8f", 0.1753, 0.2525, 0.0612], ["H", "8f", 0.2318, 0.3148, 0.8228], ["Cu", "4e", 0, 0.9178, 0.25], ["C", "8f", 0.0906, 0.1833, 0.4922], ["C", "8f", 0.1214, 0.3525, 0.3574], ["C", "8f", 0.1443, 0.1547, 0.3135], ["C", "8f", 0.1499, 0.3546, 0.2594], ["C", "8f", 0.1964, 0.1923, 0.1334], ["S", "8f", 0.1538, 0.0048, 0.8193], ["I", "4e", 0, 0.6778, 0.25]]}}, "values": {"formation_energy_eV_per_atom": -0.102, "energy_above_hull_meV_per_atom": 179, "cohesive_energy_eV_per_atom": 4.38, "band_gap_eV": 3.12, "gap_is_direct": false, "least_direct_gap_eV": 3.24, "density_g_per_cm3": 1.97, "volume_Å3_per_atom": 11.09, "magnetic_order": "none", "formation_energy_with_spin_orbit_eV_per_atom": -0.101, "band_gap_with_spin_orbit_eV": 3.1, "least_direct_gap_with_spin_orbit_eV": 3.22, "covalent_groups_of_non_metals_per_formula_unit": {"C5H8N2S": 2}, "dimensions_of_bonding": 0, "is_polar": false, "nearest_neighbours_Å": {"H–C": 1.08, "N–C": 1.36, "C–S": 1.71, "Cu–S": 2.2, "Cu–I": 2.55}, "neighbours": {"N1 and N2": "3 C at 1.36 to 1.45 Å", "H1, H2, H3, H4, H5, H6, H7 and H8": "1 C at 1.08 to 1.09 Å", "Cu": "2 S at 2.20 Å (136° apart) and 1 I at 2.55 Å [CuS₂I trigonal plane]", "C1 and C5": "3 H at 1.09 Å and 1 N at 1.45 Å", "C2 and C4": "1 H at 1.08 Å, 1 C at 1.36 Å and 1 N at 1.38 Å (C–C–N 107°)", "C3": "2 N at 1.36 Å (106° apart) and 1 S at 1.71 Å", "S": "1 C at 1.71 Å and 1 Cu at 2.20 Å (C–S–Cu 107°)", "I": "1 Cu at 2.55 Å"}, "lowest_mixture_of_other_formulas": [{"formula": "(NH4)2S", "space_group": "Fm-3m", "share_of_atoms": 0.431, "formation_energy_eV_per_atom": -0.377, "structure_is_from": "OQMD"}, {"formula": "C", "share_of_atoms": 0.292}, {"formula": "NH4I", "space_group": "P4/nmm", "share_of_atoms": 0.176, "formation_energy_eV_per_atom": -0.499, "structure_is_from": "the Materials Project"}, {"formula": "Cu3S2", "space_group": "P-42_1m", "share_of_atoms": 0.049, "formation_energy_eV_per_atom": -0.267, "structure_is_by_analogy": true}, {"formula": "NH3", "space_group": "P2_13", "share_of_atoms": 0.039, "formation_energy_eV_per_atom": -0.365, "structure_is_from": "the Materials Project"}, {"formula": "CH4", "space_group": "I-43m", "share_of_atoms": 0.012, "formation_energy_eV_per_atom": -0.258, "structure_is_from": "the Materials Project"}], "energy_above_that_mixture_meV_per_atom": 179}, "measured": ["Measured at 168 K: a = 15.062 Å, b = 10.726 Å, c = 11.085 Å and β = 117.73° (Kimani et al., Dalton transactions, 2011; COD 7015789). The relaxed volume is 4.8% smaller. In the measured cell, the relaxed fractional coordinates put every atom but H within 0.16 Å of its measured place, and every H within 0.30 Å. A measured place of H is often rough, above all where it was found with X-rays, which hardly see H and put it too near the atom that it is bonded to."], "notes_on_the_results": {"notes": ["DFT reaches this structure both by itself and after a learned potential has taken the relaxation's first steps. No distortion of lower symmetry was looked for, except any that an order of spins or orbitals brings, so the crystal may be unstable against one.", "The strongest bonds, judged by their lengths, form separate CuC₁₀N₄H₁₆S₂I groups, and the shortest contact between those is H–H at 2.44 Å. Between atoms other than H it is C–C at 3.45 Å.", "The formation energy is relative to N₂ molecules, H₂ molecules, fcc Cu, graphite, orthorhombic S₈ and solid I₂.", "No moments survive from a start with parallel spins.", "The band gap is indirect, from Γ to the zone-boundary point k = (0.5, 0.5, −0.5). The least direct gap lies at Γ. Here k is in the reciprocal axes of the conventional cell."]}, "run_times": {"relaxation_and_ground_state": ["The learned potential PET-MAD, first guess at the structure, which DFT may not use (68 atoms): 22 s on 4 vCPUs (Intel Xeon).", "r²SCAN+rVV10 single point, 3 runs (68 atoms): from 6 s (12 k-points) to 26 s (16 k-points, spin-polarised) on 16 vCPUs, summing to 42 s.", "r²SCAN+rVV10 relaxation, 5 runs (68 atoms): from 13 s (16 k-points, 2 steps) to 50 s (16 k-points, 12 steps) on 16 vCPUs (Intel Xeon), summing to 2.8 min.", "r²SCAN+rVV10 single point with band energies, 2 runs (68 atoms, 16 k-points): 18 s (bands at 27 k-points) and 21 s (bands at 52 k-points) on 16 vCPUs (AMD EPYC).", "r²SCAN+rVV10+SOC single point with band energies (68 atoms, 12 k-points, bands at 12 k-points): 50 s on 16 vCPUs (Intel Xeon).", "Together these used 81 vCPU-minutes."]}}